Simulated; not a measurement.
{"formula": "Ni3Rh2Cu", "space_group": "Fddd", "property": "relaxed structure and formation energy", "method": {"name": "r²SCAN", "program": "dft", "known_error": "On magnetic metals in our tests, it missed measured formation enthalpies by 0.08 eV per atom and volumes by 2% on average. Its competing phases and elements may have used any of our builds. Put on one zero, their energies agreed within 0.13 meV per atom in nine of ten, but about one magnetic run in fifty ended in another state."}, "notes": ["A learned potential took the relaxation's first steps, and DFT finished it. No distortion of lower symmetry was looked for, except any that an order of spins or orbitals brings, so the crystal may be unstable against one.", "The hull is built from a list of measured and predicted phases of these elements, in the same method. Most of those were relaxed by a learned potential and then loosely by DFT, which in a few left the potential's cell as it was.", "In our tests the cohesive energies of 22 transition metals missed by 0.4 eV per atom on average, and a compound carries its elements' errors in proportion.", "The states at the Fermi level are averaged over about 0.1 eV.", "A label such as Ni1 counts that element's sites, in the structure's order.", "The formation energy is relative to ferromagnetic fcc Ni, fcc Rh and fcc Cu.", "Our list of phases has no other structure of this formula, so none was compared.", "The calculation leaves out spin–orbit coupling, which is strong on Rh, and can change or remove the moments, and with them the order and any gap.", "r²SCAN can give a metal moments that are too large, or that the real one lacks, and can choose the wrong order."], "values": {"formation_energy_eV_per_atom": 0.039, "energy_above_hull_meV_per_atom": 40, "cohesive_energy_eV_per_atom": 4.75, "band_gap_eV": 0.0, "states_at_fermi_level_per_eV_per_atom": 0.88, "unenhanced_sommerfeld_coefficient_mJ_per_K2_per_mol_of_atoms": 2.07, "density_g_per_cm3": 10.31, "volume_Å3_per_atom": 11.95, "magnetic_order": "ferromagnetic", "kind_of_order_is_decided_in_this_method": true, "net_moment_μB_per_formula_unit": 3.94, "dimensions_of_bonding": 3, "is_polar": false, "nearest_neighbours_Å": {"Ni–Cu": 2.54, "Ni–Rh": 2.55}, "neighbours": {"Ni1": "6 Rh (4 at 2.56 and 2 at 2.57 Å), 4 Ni at 2.57 Å and 2 Cu at 2.58 Å [cuboctahedron]", "Ni2": "3 Cu (1 at 2.54 and 2 at 2.57 Å), 5 Rh (1 at 2.55, 2 at 2.57 and 2 at 2.58 Å) and 4 Ni (2 at 2.56 and 2 at 2.57 Å) [cuboctahedron]", "Rh": "8 Ni at 2.55 to 2.58 Å, 2 Cu at 2.56 Å and 2 Rh at 2.58 Å [cuboctahedron]", "Cu": "8 Ni (2 at 2.54, 4 at 2.57 and 2 at 2.58 Å) and 4 Rh at 2.56 Å [cuboctahedron]"}, "lowest_mixture_of_other_formulas": [{"formula": "Ni4Rh", "space_group": "I4/m", "share_of_atoms": 0.625, "formation_energy_eV_per_atom": -0.002, "structure_is_from": "Alexandria"}, {"formula": "Rh", "share_of_atoms": 0.208}, {"formula": "Cu", "share_of_atoms": 0.167}], "energy_above_that_mixture_meV_per_atom": 40}, "structure": {"origin_choice": 2, "cell": {"a": 5.155, "b": 7.263, "c": 15.325}, "sites": [["Ni", "8a", 0.125, 0.125, 0.125], ["Ni", "16g", 0.125, 0.125, 0.4589], ["Rh", "16g", 0.125, 0.125, 0.2928], ["Cu", "8b", 0.125, 0.125, 0.625]], "relaxed_in": "r²SCAN", "before_relaxation": {"source": "a calculated one from the Alexandria database", "space_group": "Fddd", "origin_choice": 2, "cell": {"a": 5.18, "b": 7.408, "c": 15.434}, "sites": [["Ni", "8a", 0.125, 0.125, 0.125], ["Ni", "16g", 0.125, 0.125, 0.4587], ["Rh", "16g", 0.125, 0.125, 0.2921], ["Cu", "8b", 0.125, 0.125, 0.625]]}}, "run_times": {"relaxation_and_ground_state": ["The learned potential PET-OMat, first guess at the structure, which DFT may not use (12 atoms): 11 s on 4 vCPUs (AMD EPYC).", "r²SCAN single point, 10 runs (12 atoms): from 13 s (75 k-points, spin-polarised) to 1.9 min (256 k-points, spin-polarised, light settings) on 4 vCPUs, summing to 6.7 min.", "r²SCAN single point, 11 runs (spin-polarised): from 21 s (24 atoms, 128 k-points, light settings) to 84 s (24 atoms, 300 k-points) on 16 vCPUs (AMD EPYC), summing to 7.5 min.", "r²SCAN relaxation, 4 runs (spin-polarised, 5 steps): from 18 s (12 atoms, 288 k-points) to 65 s (24 atoms, 144 k-points) on 16 vCPUs (AMD EPYC), summing to 2.9 min.", "r²SCAN single point, 2 runs (12 atoms, 256 k-points, spin-polarised, light settings): 3.3 to 4.3 min each on 16 vCPUs (AMD EPYC).", "r²SCAN single point with band energies (12 atoms, 720 k-points, bands at 255 k-points, spin-polarised): 37 s on 16 vCPUs (AMD EPYC).", "Together these used 5.4 vCPU-hours."]}}